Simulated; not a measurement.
{"formula": "CeN", "space_group": "Fm-3m", "property": "relaxed structure and ground state", "method": {"name": "vdW-DF-cx", "program": "VASP 6.6.1", "in_general": "The crystal is relaxed with density functional theory in VASP, a plane-wave PAW code, using vdW-DF-cx, a nonlocal van der Waals functional, with spin. DFT starts from a learned potential's guess (PET-MAD or PET-OMat) where that lies near the starting structure, and from the starting structure too where the guess goes far. A few collinear magnetic orders are tried wherever a moment survives, and the relaxation keeps the starting symmetry unless such an order lowers it. All this is at 0 K, for perfectly ordered crystals, without zero-point energy, spin–orbit coupling or a Hubbard U. VASP gives the energies, forces and stresses, and our own optimiser moves the atoms and the cell, with the stress corrected for the finite cutoff."}, "notes": ["Ce's 4f electrons are in the valence. Functionals often place such levels poorly, and we haven't tested vdW-DF-cx on them."], "values": {"volume_Å3_per_atom": 15.67, "density_g_per_cm3": 8.17, "formation_energy_eV_per_atom": -1.616, "band_gap_eV": 0.0, "magnetic_order": "none"}, "structure": {"cell": {"a": 5.004}, "sites": [["Ce", "4a", 0, 0, 0], ["N", "4b", 0.5, 0.5, 0.5]], "relaxed_in": "vdW-DF-cx", "starting_structure": "a measured one from the Crystallography Open Database", "before_relaxation": {"space_group": "Fm-3m", "cell": {"a": 5.011}, "sites": [["Ce", "4a", 0, 0, 0], ["N", "4b", 0.5, 0.5, 0.5]]}}, "measured": ["Measured at an unlisted temperature: a = 5.011 Å (Wyckoff, Crystal Structures, volume 1, 1963; COD 9008612). The relaxed volume is 0.4% smaller."], "notes_on_the_results": {"notes": ["Relaxed CeN: space group Fm-3m, 2 atoms in the primitive cell, 15.67 Å³ per atom, 8.17 g/cm³", "Neighbours: Ce has 6 N at 2.50 Å and 12 Ce at 3.54 Å [CeN₆ octahedron]. N has 6 Ce at 2.50 Å.", "Formation energy: −1.616 eV per atom, from fcc Ce (space group Fm-3m) and N₂ molecules.", "Magnetism: no moments. Weak ones appear on a coarse mesh of k-points, but not on the finest.", "Band gap (vdW-DF-cx): none, so it is a metal. The density of states at the Fermi level, averaged over about 0.1 eV, is 1.33 per eV per atom."]}, "run_times": {"this_calculation": ["VASP, vdW-DF-cx single point, 21 runs (light settings): from 12 s (2 atoms, 5×5×5 k-mesh, spin-polarised) to 1.8 min (4 atoms, 864 k-points, spin-polarised) on 16 vCPUs, summing to 12 min.", "The learned potential PET-OMat, finite-difference Hessian to precondition DFT's relaxation, 4 runs (2 atoms): 7 to 8 s each on 4 vCPUs (Intel Xeon), summing to 31 s.", "VASP, vdW-DF-cx relaxation, 4 runs (2 atoms): from 67 s (15×15×15 k-mesh, 3 steps) to 3.7 min (11×11×11 k-mesh, spin-polarised, 3 steps) on 16 vCPUs, summing to 8.8 min.", "VASP, vdW-DF-cx single point with band energies (2 atoms, 11×11×11 k-mesh, bands at 132 k-points): 26 s on 16 vCPUs (AMD EPYC).", "Together these used 5.7 vCPU-hours."]}}